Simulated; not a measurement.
{"formula": "SrY4Si3O13", "space_group": "P6_3", "property": "electronic permittivity and Born charges", "method": {"name": "HSE06 perturbation theory, with the ions held, on the structure from r²SCAN", "program": "dft", "known_error": "In our tests of HSE06 on 19 crystals without moments, the electronic permittivity was typically 2% from the measured one, and at worst 35% too low."}, "notes": ["The indices and the reflectance, at normal incidence, hold well below the gap and above the vibrations, and the polarisability is by Clausius and Mossotti's relation. A single permittivity is a mean over directions, and the single index and the reflectance follow from the mean electronic permittivity. The principal indices are listed lowest first, and the birefringence is their spread.", "Tensors have x along a and y in the plane of a and b, and a Born tensor is that of the atom at its site's listed position, with a row for each direction of the field. An element's sites are numbered in the structure's order.", "The structure's stability wasn't tested in HSE06.", "The remaining notes are on the crystal's structure and ground state.", "The gap in r²SCAN is typically 20 to 30% too narrow, by our tests."], "values": {"electronic_permittivity": 3.26, "refractive_index": 1.81, "principal_refractive_indices": [1.796, 1.811, 1.811], "birefringence": 0.015, "reflectance_below_the_gap": 0.082, "electronic_polarisability_Å3_per_formula_unit": 26.9, "electronic_permittivity_tensor": [[3.28, 0, 0], [0, 3.28, 0], [0, 0, 3.22]], "born_charges_e": [{"site": "Sr", "mean": 2.49, "tensor": [[2.41, -0.03, 0], [0.03, 2.41, 0], [0, 0, 2.65]]}, {"site": "Y1", "mean": 3.86, "tensor": [[3.76, -0.07, 0], [0.07, 3.76, 0], [0, 0, 4.07]]}, {"site": "Y2", "mean": 3.78, "tensor": [[3.78, -0.11, -0.05], [-0.12, 3.8, 0.05], [-0.04, 0.03, 3.75]]}, {"site": "Si", "mean": 3.06, "tensor": [[3.15, 0.13, 0.05], [-0.01, 3.19, 0.11], [0.12, 0.16, 2.85]]}, {"site": "O1", "mean": -2.39, "tensor": [[-2.95, 0.06, 0], [-0.06, -2.95, 0], [0, 0, -1.28]]}, {"site": "O2", "mean": -2.04, "tensor": [[-1.82, 0.13, -0.07], [0.19, -1.78, 0.28], [-0.08, 0.22, -2.52]]}, {"site": "O3", "mean": -2.01, "tensor": [[-1.82, 0.14, 0.07], [0.17, -1.73, -0.26], [0.08, -0.22, -2.47]]}, {"site": "O4", "mean": -2.06, "tensor": [[-2.0, 0.16, -0.15], [0.21, -2.56, -0.15], [-0.18, -0.17, -1.63]]}, {"site": "O5", "mean": -2.05, "tensor": [[-2.6, -0.14, 0.32], [-0.15, -1.77, 0.01], [0.31, 0.02, -1.79]]}]}, "structure": {"cell": {"a": 9.363, "c": 6.901}, "sites": [["Sr", "2b", "1/3", "2/3", -0.0001], ["Y", "2b", "1/3", "2/3", 0.5007], ["Y", "6c", 0.0052, 0.2368, 0.752], ["Si", "6c", 0.0254, 0.3932, 0.2482], ["O", "2a", 0, 0, 0.2385], ["O", "6c", 0.0796, 0.3227, 0.4335], ["O", "6c", 0.0994, 0.3447, 0.0618], ["O", "6c", 0.1171, 0.5929, 0.2739], ["O", "6c", 0.1726, 0.6944, 0.7284]], "relaxed_in": "r²SCAN", "starting_structure": "a guess, made by putting other elements into another crystal's structure, and relaxing or resizing it with learned potentials"}, "ground_state": {"method": "r²SCAN", "program": "dft", "energy_above_hull_meV_per_atom": 0, "magnetic_order": "none"}, "run_times": {"this_property": ["HSE06 single point (42 atoms, 12 k-points): 36 s on 16 vCPUs (AMD EPYC).", "HSE06 DFPT permittivity and Born charges with their ground state (42 atoms, 12 k-points, further k-points of its own for the field's response): 3.8 min on 32 vCPUs (Intel Xeon).", "Together these used 2.2 vCPU-hours."]}}